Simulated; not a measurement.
{"formula": "OsS2", "space_group": "Pa-3", "property": "relaxed structure and ground state", "method": {"name": "AM05", "program": "VASP 6.6.1", "in_general": "The crystal is relaxed with density functional theory in VASP, a plane-wave PAW code, using AM05, a GGA functional, with spin. DFT starts from a learned potential's guess (PET-MAD or PET-OMat) where that lies near the starting structure, and from the starting structure too where the guess goes far. A few collinear magnetic orders are tried wherever a moment survives, and the relaxation keeps the starting symmetry unless such an order lowers it. All this is at 0 K, for perfectly ordered crystals, without zero-point energy, spin–orbit coupling, a Hubbard U or long-range dispersion forces. VASP gives the energies, forces and stresses, and our own optimiser moves the atoms and the cell, with the stress corrected for the finite cutoff."}, "values": {"volume_Å3_per_atom": 14.57, "density_g_per_cm3": 9.66, "band_gap_eV": 0.0, "magnetic_order": "none"}, "structure": {"cell": {"a": 5.591}, "sites": [["Os", "4a", 0, 0, 0], ["S", "8c", 0.3841, 0.3841, 0.3841]], "relaxed_in": "AM05", "starting_structure": "a measured one from the Crystallography Open Database", "before_relaxation": {"space_group": "Pa-3", "cell": {"a": 5.619}, "sites": [["Os", "4a", 0, 0, 0], ["S", "8c", 0.3862, 0.3862, 0.3862]]}}, "measured": ["Measured at an unlisted temperature: a = 5.619 Å (Stingl et al., Zeitschrift für Kristallographie, 1992; COD 9008419). The relaxed volume is 1.5% smaller. In the measured cell, the relaxed fractional coordinates put every atom within 0.02 Å of its measured place."], "notes_on_the_results": {"notes": ["Relaxed OsS₂: space group Pa-3, 12 atoms in the primitive cell, 14.57 Å³ per atom, 9.66 g/cm³", "Neighbours: Os has 6 S at 2.34 Å [OsS₆ octahedron, angles 86 to 94°]. S has 1 S at 2.24 Å and 3 Os at 2.34 Å. The shortest Os–Os distance is 3.95 Å.", "Elemental S couldn't be calculated in AM05, so there is no formation energy.", "Magnetism: no moments. No lower state came from starting with parallel spins.", "Band gap (AM05): none, as the valence and conduction bands overlap, by at least 0.13 eV. The density of states at the Fermi level, averaged over about 0.1 eV, is 0.03 per eV per atom."]}, "run_times": {"this_calculation": ["VASP, AM05 single point, 4 runs (12 atoms): from 20 s (128 k-points, light settings) to 34 s (32 k-points, spin-polarised, light settings) on 16 vCPUs, summing to 1.9 min.", "The learned potential PET-OMat, finite-difference Hessian to precondition DFT's relaxation (12 atoms): 13 s on 4 vCPUs (Intel Xeon).", "VASP, AM05 relaxation (12 atoms, 108 k-points, 4 steps): 74 s on 16 vCPUs (Intel Xeon).", "VASP, AM05 single point with band energies (12 atoms, 250 k-points, bands at 226 k-points): 2.4 min on 16 vCPUs (Intel Xeon).", "Together these used 88 vCPU-minutes."]}}